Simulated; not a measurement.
{"formula": "BaV10S16", "space_group": "P-1", "property": "relaxed structure and formation energy", "method": {"name": "r²SCAN", "program": "dft", "known_error": "On magnetic metals in our tests, it missed measured formation enthalpies by 0.08 eV per atom and volumes by 2% on average. Its competing phases and elements may have used any of our builds. Put on one zero, their energies agreed within 0.13 meV per atom in nine of ten, but about one magnetic run in fifty ended in another state."}, "notes": ["The hull is built from a list of measured and predicted phases of these elements, in the same method. Most of those were relaxed by a learned potential and then loosely by DFT, which in a few left the potential's cell as it was.", "In our tests the cohesive energies of 22 transition metals missed by 0.4 eV per atom on average, and a compound carries its elements' errors in proportion.", "A label such as V1 counts that element's sites, in the structure's order.", "The formation energy is relative to bcc Ba, bcc V and orthorhombic S₈.", "r²SCAN can give a metal moments that are too large, or that the real one lacks, and can choose the wrong order.", "r²SCAN's large moments on V made several metals' volumes over 5% too large in our tests."], "caution": "Some of these results are doubtful; see the notes after them.", "structure": {"cell": {"a": 6.895, "b": 9.029, "c": 9.213, "alpha": 99.39, "beta": 112.05, "gamma": 100.11}, "sites": [["Ba", "1a", 0, 0, 0], ["V", "1b", 0, 0, 0.5], ["V", "1f", 0.5, 0, 0.5], ["V", "2i", 0.0331, 0.4269, 0.8503], ["V", "2i", 0.1769, 0.6928, 0.5186], ["V", "2i", 0.3253, 0.3028, 0.4818], ["V", "2i", 0.4686, 0.5797, 0.1493], ["S", "2i", 0.0505, 0.8336, 0.6839], ["S", "2i", 0.1277, 0.8479, 0.3337], ["S", "2i", 0.169, 0.6751, 0.01], ["S", "2i", 0.1988, 0.477, 0.6584], ["S", "2i", 0.2995, 0.5222, 0.3434], ["S", "2i", 0.3296, 0.3281, -0.0077], ["S", "2i", 0.3726, 0.1515, 0.6652], ["S", "2i", 0.4508, 0.1667, 0.3147]], "relaxed_in": "r²SCAN", "before_relaxation": {"source": "a calculated one from the Materials Project", "space_group": "P-1", "cell": {"a": 6.768, "b": 9.091, "c": 9.212, "alpha": 99.32, "beta": 111.03, "gamma": 101.11}, "sites": [["Ba", "1a", 0, 0, 0], ["V", "1b", 0, 0, 0.5], ["V", "1f", 0.5, 0, 0.5], ["V", "2i", 0.0209, 0.4178, 0.8441], ["V", "2i", 0.174, 0.695, 0.5164], ["V", "2i", 0.3017, 0.3063, 0.4823], ["V", "2i", 0.4798, 0.5862, 0.1522], ["S", "2i", 0.0556, 0.8341, 0.6878], ["S", "2i", 0.1276, 0.8503, 0.3315], ["S", "2i", 0.173, 0.6719, 0.0023], ["S", "2i", 0.1931, 0.4791, 0.6558], ["S", "2i", 0.3049, 0.5244, 0.3461], ["S", "2i", 0.3305, 0.3315, 0.0008], ["S", "2i", 0.3683, 0.1481, 0.6668], ["S", "2i", 0.4535, 0.1735, 0.3226]]}}, "values": {"formation_energy_eV_per_atom": -1.331, "energy_above_hull_meV_per_atom": 4, "cohesive_energy_eV_per_atom": 4.89, "band_gap_eV": 0.0, "states_at_fermi_level_per_eV_per_atom": 0.18, "unenhanced_sommerfeld_coefficient_mJ_per_K2_per_mol_of_atoms": 0.42, "density_g_per_cm3": 3.8, "volume_Å3_per_atom": 18.76, "magnetic_order": "ferrimagnetic", "kind_of_order_is_decided_in_this_method": false, "net_moment_μB_per_formula_unit": 7.86, "dimensions_of_bonding": 3, "is_polar": false, "nearest_neighbours_Å": {"V–S": 2.28, "Ba–S": 3.22}, "neighbours": {"Ba": "10 S at 3.22 to 3.45 Å", "V1": "6 S (2 at 2.40, 2 at 2.41 and 2 at 2.44 Å) [VS₆ octahedron]", "V2": "6 S (2 at 2.39, 2 at 2.42 and 2 at 2.44 Å) and 2 V at 3.18 Å [VS₆ octahedron]", "V3 and V6": "6 S at 2.28 to 2.55 Å and 3 V at 3.06 to 3.11 Å [VS₆ octahedron, uneven bonds, angles 83 to 97°]", "V4": "6 S at 2.33 to 2.52 Å and 1 V at 3.06 Å [VS₆ octahedron, angles 82 to 96°]", "V5": "6 S at 2.31 to 2.57 Å and 2 V at 3.06 and 3.18 Å [VS₆ octahedron, uneven bonds, angles 81 to 98°]", "S1 and S8": "3 V at 2.32 to 2.42 Å and 1 Ba at 3.22 to 3.24 Å", "S2": "4 V at 2.34 to 2.55 Å and 1 Ba at 3.45 Å", "S3 and S6": "3 V at 2.28 to 2.39 Å and 1 Ba at 3.34 to 3.43 Å", "S4 and S5": "5 V at 2.49 to 2.57 Å", "S7": "4 V at 2.31 to 2.51 Å"}, "lowest_mixture_of_other_formulas": [{"formula": "V5S8", "space_group": "C2/m", "share_of_atoms": 0.441, "formation_energy_eV_per_atom": -1.2, "structure_is_from": "the Materials Project"}, {"formula": "V3S4", "space_group": "C2/m", "share_of_atoms": 0.41, "formation_energy_eV_per_atom": -1.304, "structure_is_from": "the Materials Project"}, {"formula": "Ba3V2S7", "space_group": "P6_3", "share_of_atoms": 0.148, "formation_energy_eV_per_atom": -1.826, "structure_is_by_analogy": true}], "energy_above_that_mixture_meV_per_atom": 4}, "notes_on_the_results": {"notes": ["DFT reaches this structure both by itself and after a learned potential has taken the relaxation's first steps. No distortion of lower symmetry was looked for, except any that an order of spins or orbitals brings, so the crystal may be unstable against one.", "The states at the Fermi level are averaged over about 0.1 eV. Its bands overlap so little that this average may be what gives it most of them, so they and the Sommerfeld coefficient are only rough.", "Through its 10 S, Ba shares faces with 2 V, edges with 6 V, and corners with 14 V. Through its 6 S, each V shares faces with 0 to 1 Ba and 0 to 1 V, edges with 0 to 2 Ba and 4 to 6 V, and corners with 0 to 3 Ba and 4 to 6 V (V–S–V 127 to 133°).", "No other structure of this formula was found to lie lower.", "The magnetic order is undecided, since the lowest states are too close to rank with confidence.", "Against the structure on which the magnetic orders were first compared, the lowest one's relaxation strains the crystal by up to 2.4% and shifts atoms by up to 0.12 Å.", "It has no gap, as the valence and conduction bands overlap, by at least 0.11 eV.", "Its bands, in r²SCAN, touch or overlap only slightly, and that functional can close a real gap."]}, "run_times": {"relaxation_and_ground_state": ["The learned potential PET-OMat, first guess at the structure, which DFT may not use (27 atoms): 11 s on 4 vCPUs (AMD EPYC).", "r²SCAN single point, 62 runs: from 18 s (27 atoms, 96 k-points, light settings) to 3.8 min (54 atoms, 105 k-points, spin-polarised) on 16 vCPUs, summing to 67 min.", "r²SCAN relaxation, with its SCF unconverged (27 atoms, 96 k-points, spin-polarised): 5.8 min on 16 vCPUs (AMD EPYC).", "r²SCAN relaxation (27 atoms, 96 k-points, spin-polarised, 10 steps): 51 min on 32 vCPUs (AMD EPYC).", "r²SCAN relaxation, 15 runs (spin-polarised): from 52 s (27 atoms, 80 k-points, 3 steps) to 6.0 min (54 atoms, 40 k-points, 8 steps) on 16 vCPUs (AMD EPYC), summing to 35 min.", "r²SCAN single point with band energies, 4 runs (27 atoms, 210 k-points, spin-polarised): from 90 s (bands at 29 k-points) to 2.5 min (bands at 244 k-points) on 16 vCPUs (AMD EPYC), summing to 7.3 min.", "Together these used 58 vCPU-hours."]}}